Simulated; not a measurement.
{"material": "amorphous SiO₂/largely crystalline HfO₂ with an oxide layer of 50% Cs and 50% Te", "family": "dipole layers between amorphous silica and largely crystalline hafnia", "design": {"dopant": "Te", "codopant": "Cs", "share": 50}, "added_cations_1e14_per_cm2": {"Cs": 3.63, "Te": 3.63}, "method": "Learned potentials made this structure. NEP89 quenched the two films, and PET-MAD relaxed them, and then, with every mass set to 25 u, melted the middle of the stack at 5000 K, held it at 3200 K for 4.5 ps, cooled it to 1400 K in 9 ps and then to 100 K, and relaxed it. r²SCAN at 500 eV (PAW, Γ point, dipole correction) then relaxed it for up to 12 steps, towards 0.12 eV/Å. Atoms tagged 0 stayed where the potentials put them, and those tagged 2 moved as one body. The undoped stacks' and crystalline oxides' values were calculated beforehand in the DFT code, with the same PAW files. A threshold shift is the vacuum step of a blank, which is the same stack with a layer of HfO₂, less this stack's.", "check_against_measurements": "This method missed its check: for six elements, differences between mean shifts were 0.32 V off, where 0.25 was allowed and predicting no change gives 0.44. That supports a large change's direction, and not its size. The other quantities are unchecked. No measured shift was compared for Cs. No measured shift was compared for Te.", "limits": "There is no silicon channel, gate metal or fixed charge, and the layer was put at the interface by hand. The potentials have no explicit long-range electrostatics. PET-MAD's energies favour large dipoles more than r²SCAN's do, so it probably exaggerates differences between layers. The slab's free faces can set its gap. The melt's height is fixed by an assumed volume for each oxide, which the added thickness mostly repeats.", "note": "This is one small glass. Its step scatters from glass to glass by 0.6 to 1.2 V, depending on the layer, so only the mean of many is a prediction. A state's shares are as the DFT code divides it among the atoms, and another division would give other shares.", "zero_of_the_shifts": "The blank only adds HfO₂ to HfO₂, which should shift nothing, yet its vacuum step lies 0.26 ± 0.05 V from that of the stack with no layer, for an unknown cause. So the zero of these shifts is unsure by about that much, and those from the blank were mostly more negative than the measured ones.", "threshold_shift_of_all_cells_V": {"mean": -1.445, "standard_error": 0.093, "cells": 127, "mean_from_the_stack_with_no_layer": -1.183}, "r2SCAN": {"vacuum_step_hafnia_less_silica_eV": 0.557, "slab_gap_eV": 2.956, "highest_filled_state_shares": {"Si": 0.0, "O": 0.87, "Hf": 0.0, "Te": 0.12, "Cs": 0.01}, "lowest_empty_state_shares": {"Si": 0.22, "O": 0.72, "Hf": 0.0, "Te": 0.0, "Cs": 0.05}, "threshold_shift_V": -2.489, "largest_force_left_eV_per_angstrom": 2.833, "dopants": {"Cs": {"effective_coordination_number": 6.19, "oxygen_bond_angstrom": 3.033, "share_of_its_oxygens_on_Si": 0.46, "share_of_its_oxygens_on_Hf": 0.46}, "Te": {"effective_coordination_number": 3.12, "oxygen_bond_angstrom": 1.89, "share_of_its_oxygens_on_Si": 0.08, "share_of_its_oxygens_on_Hf": 0.67}}, "Si_O_Si_bridges": 48, "oxygens_on_one_Si": 1, "O_O_bonds": 0}, "structure_from_the_learned_potentials": {"cell_angstrom": [10.5, 10.5, 30.0], "elements": "Si O O O O Si Si O O O Si O Si O O Si Si O Si Si O O O O O O O Si O O Si O O O O O O O Si O Si Si O O Si O Si O O O O Si O O O O Si O O O Si O O Si O O Si O O Si Si Si O Hf Hf O O O O O O O O Hf O Hf O O O O O Hf O Hf O Hf O O O O O Hf Hf O O Hf Hf O O O O O Hf Hf O O O O Hf Hf O O O O Hf Hf O O O O Hf Hf O O Hf Hf O Hf Hf O O O Hf O Te Cs O Te O Cs O O O O Te Te Cs O O O Cs O", "tags": "000001011011011100101010101100101100001101100101011011011110000110100100221222121111112221212121122121112212111222111122122112111222222112212211111111111111111111", "positions_angstrom": [[2.89, 8.423, 5.632], [7.888, 6.806, 5.981], [8.286, 2.009, 6.959], [9.665, 8.575, 5.484], [4.387, 8.602, 5.057], [9.347, 1.688, 12.213], [6.776, 9.222, 8.514], [4.182, 3.436, 9.555], [0.256, 4.874, 12.464], [8.072, 8.752, 7.65], [0.087, 9.627, 12.039], [0.379, 5.868, 10.025], [1.938, 3.24, 6.699], [7.287, 0.021, 9.332], [8.426, 5.955, 12.777], [9.285, 5.753, 9.741], [1.843, 8.073, 8.174], [3.144, 2.26, 6.22], [8.316, 7.37, 11.939], [1.388, 6.0, 6.174], [6.165, 2.098, 10.404], [4.971, 0.527, 5.467], [1.587, 8.984, 12.226], [1.742, 9.541, 5.275], [8.773, 4.51, 10.666], [8.966, 5.626, 8.169], [8.556, 7.071, 10.346], [9.176, 4.577, 12.271], [0.643, 9.047, 7.632], [0.4, 2.81, 6.395], [0.466, 1.137, 9.922], [2.182, 4.626, 5.936], [4.132, 8.177, 11.515], [8.905, 3.099, 12.932], [7.006, 9.18, 5.222], [5.868, 2.868, 5.912], [1.496, 6.551, 7.706], [10.315, 5.756, 5.877], [2.532, 8.011, 11.319], [6.046, 8.242, 9.61], [8.16, 8.385, 6.056], [6.82, 0.674, 10.752], [8.004, 0.893, 11.789], [10.125, 0.452, 6.005], [8.85, 5.644, 6.545], [2.065, 1.555, 9.939], [0.329, 9.528, 6.094], [2.218, 8.204, 9.719], [4.987, 1.571, 7.971], [10.198, 2.165, 10.913], [2.238, 6.49, 11.758], [9.874, 1.693, 6.976], [0.149, 10.147, 10.477], [3.4, 8.74, 19.345], [2.157, 7.042, 5.197], [6.782, 7.889, 12.11], [5.649, 8.587, 11.184], [2.118, 4.028, 10.886], [9.438, 8.495, 12.325], [5.635, 9.435, 7.387], [4.702, 1.822, 6.378], [6.578, 3.609, 8.273], [3.113, 8.473, 7.249], [1.256, 5.314, 11.287], [10.245, 0.491, 12.908], [1.97, 3.516, 8.284], [2.596, 3.085, 9.701], [10.328, 1.296, 8.461], [8.047, 4.34, 6.081], [5.501, 2.655, 9.071], [7.188, 3.207, 6.803], [5.518, 9.542, 5.774], [3.47, 2.075, 23.115], [10.469, 0.605, 24.508], [1.698, 7.452, 19.543], [6.965, 2.075, 23.12], [5.214, 4.562, 24.885], [5.22, 7.004, 24.936], [5.262, 8.681, 21.188], [5.221, 9.812, 24.881], [10.485, 0.993, 19.329], [10.482, 6.214, 19.309], [8.717, 8.703, 21.313], [3.445, 10.132, 20.779], [1.455, 7.479, 17.418], [10.498, 4.861, 20.83], [10.466, 4.603, 22.928], [10.464, 7.326, 23.123], [10.475, 9.854, 22.924], [8.554, 0.754, 20.841], [1.722, 9.809, 24.879], [5.15, 7.431, 19.51], [3.467, 4.604, 22.93], [3.477, 4.86, 20.78], [10.467, 2.078, 23.122], [6.948, 4.829, 20.782], [1.705, 8.709, 21.28], [3.468, 7.324, 23.125], [8.715, 4.562, 24.884], [6.94, 6.262, 19.244], [6.972, 7.322, 23.117], [1.704, 2.164, 19.539], [8.81, 7.388, 19.613], [1.77, 5.99, 21.031], [1.722, 1.751, 24.932], [3.47, 0.605, 24.506], [5.101, 2.238, 19.433], [8.714, 7.007, 24.943], [5.487, 8.387, 17.562], [10.357, 5.727, 15.803], [8.766, 3.449, 21.279], [3.474, 9.849, 22.925], [6.968, 5.856, 24.512], [8.716, 3.192, 23.41], [5.182, 3.446, 21.214], [3.919, 2.042, 14.883], [3.418, 3.503, 19.284], [1.717, 3.444, 21.26], [6.967, 0.607, 24.511], [8.717, 8.442, 23.408], [5.239, 0.776, 20.982], [1.715, 4.559, 24.884], [8.722, 9.815, 24.876], [5.21, 5.968, 21.032], [8.868, 2.297, 19.509], [1.717, 8.44, 23.408], [10.474, 8.722, 19.398], [3.427, 0.991, 19.198], [6.478, 0.585, 18.791], [5.215, 1.756, 24.938], [5.217, 3.194, 23.41], [5.221, 8.44, 23.409], [1.711, 7.001, 24.938], [6.968, 9.852, 22.927], [10.463, 5.855, 24.513], [6.912, 10.115, 20.84], [1.731, 0.727, 21.057], [1.718, 3.193, 23.408], [3.465, 5.854, 24.515], [8.697, 5.938, 21.069], [8.716, 1.755, 24.937], [6.969, 4.6, 22.929], [10.453, 10.1, 20.808], [10.329, 10.47, 16.252], [10.39, 7.501, 16.32], [4.965, 6.079, 7.687], [8.861, 7.502, 17.472], [6.873, 9.67, 17.484], [7.242, 8.808, 19.31], [2.88, 9.976, 16.557], [5.186, 2.71, 17.35], [1.408, 2.147, 17.404], [5.728, 0.147, 16.071], [10.486, 3.522, 19.332], [10.37, 1.798, 16.328], [5.573, 2.021, 15.647], [7.598, 4.936, 16.687], [8.828, 2.181, 17.417], [7.003, 3.311, 19.373], [5.714, 10.189, 11.384], [2.728, 4.712, 16.531], [3.514, 6.251, 19.159]]}, "structure_after_r2SCAN": {"cell_angstrom": [10.5, 10.5, 30.0], "elements": "Si O O O O Si Si O O O Si O Si O O Si Si O Si Si O O O O O O O Si O O Si O O O O O O O Si O Si Si O O Si O Si O O O O Si O O O O Si O O O Si O O Si O O Si O O Si Si Si O Hf Hf O O O O O O O O Hf O Hf O O O O O Hf O Hf O Hf O O O O O Hf Hf O O Hf Hf O O O O O Hf Hf O O O O Hf Hf O O O O Hf Hf O O O O Hf Hf O O Hf Hf O Hf Hf O O O Hf O Te Cs O Te O Cs O O O O Te Te Cs O O O Cs O", "tags": "000001011011011100101010101100101100001101100101011011011110000110100100221222121111112221212121122121112212111222111122122112111222222112212211111111111111111111", "positions_angstrom": [[2.89, 8.423, 5.632], [7.888, 6.806, 5.981], [8.286, 2.009, 6.959], [9.665, 8.575, 5.484], [4.387, 8.602, 5.057], [9.408, 1.834, 12.2], [6.776, 9.222, 8.514], [4.206, 3.348, 9.564], [0.364, 4.909, 12.425], [8.072, 8.752, 7.65], [0.146, 9.744, 12.045], [0.363, 5.984, 10.005], [1.938, 3.24, 6.699], [7.273, 0.069, 9.258], [8.375, 6.212, 12.688], [9.251, 5.795, 9.798], [1.843, 8.073, 8.174], [3.144, 2.26, 6.22], [8.319, 7.554, 11.848], [1.388, 6.0, 6.174], [6.353, 2.228, 10.396], [4.971, 0.527, 5.467], [1.619, 9.046, 12.197], [1.742, 9.541, 5.275], [8.831, 4.651, 10.857], [8.966, 5.626, 8.169], [8.489, 7.171, 10.238], [9.239, 4.787, 12.595], [0.643, 9.047, 7.632], [0.4, 2.81, 6.395], [0.464, 1.188, 9.939], [2.182, 4.626, 5.936], [4.151, 8.294, 11.478], [8.904, 3.182, 12.9], [7.006, 9.18, 5.222], [5.868, 2.868, 5.912], [1.496, 6.551, 7.706], [10.315, 5.756, 5.877], [2.56, 8.095, 11.322], [6.006, 8.347, 9.646], [8.16, 8.385, 6.056], [6.936, 0.769, 10.718], [8.134, 0.928, 11.724], [10.125, 0.452, 6.005], [8.85, 5.644, 6.545], [2.069, 1.571, 9.916], [0.329, 9.528, 6.094], [2.277, 8.228, 9.684], [4.987, 1.571, 7.971], [10.204, 2.291, 10.829], [2.33, 6.545, 11.652], [9.874, 1.693, 6.976], [0.215, 10.187, 10.433], [2.556, 7.317, 18.282], [2.157, 7.042, 5.197], [6.824, 8.135, 12.09], [5.648, 8.782, 11.238], [2.185, 4.169, 10.773], [9.474, 8.644, 12.125], [5.635, 9.435, 7.387], [4.702, 1.822, 6.378], [6.578, 3.609, 8.273], [3.113, 8.473, 7.249], [1.268, 5.402, 11.242], [10.424, 0.678, 12.768], [1.97, 3.516, 8.284], [2.603, 3.079, 9.719], [10.328, 1.296, 8.461], [8.047, 4.34, 6.081], [5.547, 2.617, 9.089], [7.188, 3.207, 6.803], [5.518, 9.542, 5.774], [2.609, 0.643, 22.057], [9.608, -0.828, 23.45], [0.851, 5.996, 18.515], [6.104, 0.642, 22.062], [4.354, 3.13, 23.827], [4.36, 5.571, 23.878], [4.407, 7.265, 20.125], [4.36, 8.379, 23.823], [9.637, -0.413, 18.251], [9.612, 4.814, 18.305], [7.869, 7.28, 20.209], [2.577, 8.7, 19.74], [0.595, 5.882, 16.302], [9.634, 3.438, 19.793], [9.606, 3.17, 21.87], [9.603, 5.894, 22.065], [9.614, 8.421, 21.866], [7.654, -0.697, 19.695], [0.861, 8.376, 23.821], [4.278, 5.988, 18.503], [2.606, 3.171, 21.871], [2.625, 3.423, 19.743], [9.606, 0.645, 22.064], [6.075, 3.367, 19.739], [0.823, 7.282, 20.176], [2.607, 5.891, 22.067], [7.854, 3.13, 23.826], [6.072, 4.828, 18.191], [6.111, 5.889, 22.059], [0.843, 0.751, 18.546], [7.934, 5.947, 18.6], [0.924, 4.564, 19.978], [0.861, 0.318, 23.873], [2.609, -0.828, 23.448], [4.216, 0.809, 18.357], [7.853, 5.574, 23.885], [4.606, 6.903, 16.391], [9.405, 4.721, 14.302], [7.874, 2.019, 20.186], [2.613, 8.416, 21.866], [6.107, 4.424, 23.454], [7.855, 1.76, 22.352], [4.333, 2.023, 20.111], [3.989, 0.934, 13.148], [2.57, 2.085, 18.209], [0.859, 2.028, 20.184], [6.106, -0.826, 23.453], [7.856, 7.01, 22.35], [4.4, -0.641, 19.859], [0.854, 3.126, 23.826], [7.861, 8.383, 23.818], [4.347, 4.56, 19.982], [8.009, 0.883, 18.475], [0.856, 7.007, 22.35], [9.62, 7.328, 18.224], [2.537, -0.435, 18.159], [5.5, -0.861, 17.523], [4.354, 0.323, 23.88], [4.356, 1.762, 22.352], [4.36, 7.008, 22.351], [0.85, 5.568, 23.879], [6.107, 8.42, 21.869], [9.602, 4.422, 23.455], [6.03, 8.67, 19.831], [0.853, -0.705, 20.012], [0.858, 1.76, 22.35], [2.604, 4.422, 23.457], [7.814, 4.507, 20.018], [7.855, 0.322, 23.879], [6.108, 3.167, 21.871], [9.59, 8.654, 19.719], [9.61, 9.386, 14.909], [9.523, 6.238, 15.4], [4.609, 6.06, 8.825], [8.01, 5.932, 16.41], [5.98, 8.17, 16.411], [6.321, 7.386, 18.203], [2.098, 8.665, 15.712], [4.054, 1.156, 16.115], [0.641, 0.833, 16.339], [4.928, -1.344, 14.755], [9.612, 2.117, 18.25], [9.566, 0.634, 15.367], [5.13, 0.573, 14.647], [6.628, 3.58, 15.813], [7.968, 0.774, 16.344], [6.122, 1.867, 18.237], [5.74, 10.375, 11.299], [2.013, 3.38, 15.605], [2.662, 4.815, 18.089]]}, "run_times": ["melt and quench of 2 cells with the learned potential PET-MAD, 64 runs (162 atoms): 2,031 to 5,428 s each on 4 vCPUs (AMD EPYC, Intel Xeon).", "r²SCAN relaxation, 127 runs (162 atoms): 138 to 1,164 s each on 16 vCPUs (AMD EPYC, Intel Xeon).", "HSE06 single point, 4 runs (162 atoms): 661 to 1,314 s each on 16 vCPUs (AMD EPYC, Intel Xeon)."]}